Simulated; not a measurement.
{"series": "A molecule parts over two of the surface's atoms (the etchant: HX; the proton's relay: none; the surface: bare TiN(100); the earlier steps: 2 × HX on one N; the atoms to which its halves are drawn: Ti and NH₂)", "what_changes": "the halogen X", "about": "These values are gathered from the members' own records, and the series may have further members that aren't given here. A pair of members is compared in the methods that have both. The methods disagree on it if two put it in opposite orders, each by more than any stated margin, and it's otherwise too close to tell if one is within that margin. Signs are counted likewise. A percentage is null where the mean size is within the margin. Agreement between methods doesn't show that they're right.", "quantities": [{"quantity": "the adsorption energy, in eV", "methods_and_checks": ["Plane-wave PAW DFT on slabs in the DFT code, with no zero-point terms. A learned potential proposed the structures, r²SCAN+rVV10 converged them, and any other method is a single point on those. This sort of step hasn't been checked against measurements. Where 17 saddles from the same search were set against experiments, mostly for small molecules on silicon and metals, r²SCAN+rVV10's energy from the gas was off by 0.38 eV on average (70% of their mean size), and too low in 16. In a related check of 14 measured bonds of H, O, Cl and I atoms to metals, r²SCAN+rVV10 overbound by a mean 12% (28% in the four with a halogen), where RPBE erred by 5%. RPBE has no dispersion term, so can put a state that dispersion binds, as it does a large adsorbed molecule, far too high. The methods' agreement is therefore also counted without it."], "members": [{"member": "F", "note": "Its own record lists a doubt. Its path starts with one bond already parted, for which no saddle was located. Its path starts after some of the surface's atoms have changed their bonds, whose barrier wasn't calculated.", "r²SCAN+rVV10": -1.17, "rev-vdW-DF2": -1.03, "RPBE": -0.65}, {"member": "Cl", "note": "Its own record lists a doubt. ", "rev-vdW-DF2": -0.8, "RPBE": -0.23}]}, {"quantity": "the reaction energy, in eV", "methods_and_checks": ["Plane-wave PAW DFT on slabs in the DFT code, with no zero-point terms. A learned potential proposed the structures, r²SCAN+rVV10 converged them, and any other method is a single point on those. This sort of step hasn't been checked against measurements. Where 17 saddles from the same search were set against experiments, mostly for small molecules on silicon and metals, r²SCAN+rVV10's energy from the gas was off by 0.38 eV on average (70% of their mean size), and too low in 16. In a related check of 14 measured bonds of H, O, Cl and I atoms to metals, r²SCAN+rVV10 overbound by a mean 12% (28% in the four with a halogen), where RPBE erred by 5%. RPBE has no dispersion term, so can put a state that dispersion binds, as it does a large adsorbed molecule, far too high. The methods' agreement is therefore also counted without it."], "members": [{"member": "F", "note": "Its own record lists a doubt. Its path starts after some of the surface's atoms have changed their bonds, whose barrier wasn't calculated. It's to the lowest product found, which is at another bond or site than the path. The path's own is -0.64 eV in r²SCAN+rVV10. The lowest product also has Ti80–F107 formed, and Ti79–F107 parted, which its energy includes.", "r²SCAN+rVV10": -0.73, "rev-vdW-DF2": -0.67, "RPBE": -0.72}, {"member": "Cl", "note": "Its own record lists a doubt. It's to the lowest product found, which is at another bond or site than the path. The path's own is -1.09 eV in r²SCAN+rVV10, from a higher form of the surface. The lowest product also has Ti79–Cl107, Ti80–Cl107 and Ti84–Cl107 formed, compared with the higher form of the surface. This value counts from a form of the surface 0.20 eV below the prepared one in r²SCAN+rVV10. ", "r²SCAN+rVV10": -1.17, "rev-vdW-DF2": -1.14, "RPBE": -1.16}, {"member": "Br", "note": "Its own record lists a doubt. It's to the lowest product found. The path's own is -1.35 eV in r²SCAN+rVV10. The lowest product also has Ti87–Br107 formed, and Ti83–Br107 parted, which its energy includes.", "r²SCAN+rVV10": -1.39, "rev-vdW-DF2": -1.33, "RPBE": -1.3}], "agreement": {"margin": 0.03, "all methods but RPBE": {"on_each_member's_sign": {"agree": 3, "disagree": 0}, "on_each_pair's_order": {"agree": 3, "disagree": 0}}, "all methods": {"on_each_member's_sign": {"agree": 3, "disagree": 0}, "on_each_pair's_order": {"agree": 3, "disagree": 0}}, "rev-vdW-DF2 against r²SCAN+rVV10": {"on_each_member's_sign": {"agree": 3, "disagree": 0}, "on_each_pair's_order": {"agree": 3, "disagree": 0}, "mean_difference": 0.05, "mean_absolute_difference_as_percent_of_the_mean_size": 4.6, "mean_absolute_difference_in_changes_between_members_as_percent_of_their_mean_size": 4.5}, "RPBE against r²SCAN+rVV10": {"on_each_member's_sign": {"agree": 3, "disagree": 0}, "on_each_pair's_order": {"agree": 3, "disagree": 0}, "mean_difference": 0.0367, "mean_absolute_difference_as_percent_of_the_mean_size": 3.3, "mean_absolute_difference_in_changes_between_members_as_percent_of_their_mean_size": 12.1}}}]}